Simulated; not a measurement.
{"film": "amorphous InGaZnO₄", "defect": "one added H", "method": "Plane-wave PAW DFT in VASP 6.6.1, with the potentials In_d, Ga_d_GW, Zn, O and H, at 450 eV, in a periodic amorphous cell of about 72 metal atoms, made self-consistent at the one k-point (¼, ¼, ¼). Each run begins with a rough one in PBEsol, which in a charged cell gives a BRMIX warning, as it starts from neutral atoms. Every run is a single point at a structure that r²SCAN relaxed in our DFT code, in a cell that a learned potential had quenched. A defect's structure is a minimum from a search about one site. It needn't be the lowest there, nor its charge the stable one. The cell has one defect for about 100 O, and a uniform background cancels any charge. Its O are matched to the perfect film's by the least movement, which also names any vacant site, and a distance from the defect is from the nearest of that site and its H. r²SCAN and LAK are meta-GGAs, and HSE06 is a screened hybrid. A quadrupole coupling, as NMR sees it, is C_Q = eQV_zz/h, where V_zz is the largest principal value in size of the electric field gradient at the nucleus, with the atoms at rest and no spin. η is that tensor's asymmetry, from 0 to 1, and near 1 the sign of C_Q means little. Q is 2.85783 for ²H, −25.58 for ¹⁷O, 772 for ¹¹⁵In, 107 for ⁷¹Ga and 122 for ⁶⁷Zn, in mb (Pyykkö, Mol. Phys. 116, 1328, 2018), the last good to 8%. The cores are frozen, so their polarisation is left out. The atoms described are any H, any hydroxyl's O, the nearest metal to any H on metal and, where electrons are trapped, the nearby metal or pair of metals whose spheres gain most s electrons in r²SCAN. Beside an H, those must also match the metals that hold the electrons in our DFT code. If that leaves no O or no metal, the most changed one is added, which is that within 4 Å whose 1s level the defect moves most, up or down. In, Ga and Zn count as bonded to O within 2.65, 2.35 and 2.5 Å, and to H within 2.45, 2.2 and 2.25, and H to O within 1.3.", "film's_making": "The film is modelled by 8 cubic, periodic and stoichiometric cells of 168 atoms, with no surface and no hydrogen of their own. A learned potential cooled each from a melt, at 10 K/ps from 1,900 to 700 K, at no pressure. r²SCAN relaxed the cells to zero pressure, though a cube keeps a shear stress of about 1 GPa, and aged them: it put a vacancy (neutral, and +2) or a proton at each O, or a hydride beside each metal atom, relaxed, undid that and relaxed again, and kept any form that was over 0.04 eV lower with no O–O or metal–metal bond. A wider search can still find lower ones. A sputtered or ALD film isn't made so, and its structure may differ.", "known_errors": "Against PySCF's r²SCAN with all electrons in 11 small molecules, the gradients at In, Ga and Zn were on average 10 to 12% too small with the usual potentials, and 2 to 4% with semicore ones, which free the next s and p shells. With either they were about 4% too small at O, and 3% too large at H. In four cells of amorphous InGaZnO₄, semicore potentials raised In's by 10%, Ga's by 9% and Zn's by 4%. No value here is corrected for that. In five defects' cells with the usual potentials, a cutoff of 600 eV or four k-points moved an element's in r²SCAN by under 1% on average. No larger cell was tried, and no second code has repeated a film.", "lab_check": "Against seven measured couplings of Zn, Ga and O in crystalline oxides and hydroxides, r²SCAN's median miss was 20%, which misses our bar of 15%, LAK's 20% and HSE06's 18%. r²SCAN's were 20 to 26% too small at three Ga, 43% at the one Zn, and up to 17% too large at three O. With semicore potentials, which we tried afterwards, its median miss was 18%. We found none at In or H, or in a film.", "series": "Quadrupole couplings: added H atoms in amorphous InGaZnO₄", "cell": {"name": "cell 3, site 145", "atoms_with_no_defect": "In24 Ga24 Zn24 O96", "side_Å": 12.92, "film's_density_g/cm³": 5.84}, "charge": "−1", "hydrogen_is": "a hydroxyl", "atoms_within_4_Å_of_the_defect_or_described_below,_by_their_numbers_in_this_cell,_xyz_in_Å": "H 168: 0.00 0.00 0.00; O 145: -0.63 0.27 0.69; O 106: 1.06 -1.83 -0.58; O 90: 1.67 0.87 -1.32; Ga 32: 0.43 1.18 2.05; Ga 44: -1.74 -1.24 1.22; Zn 64: -0.62 -2.08 -1.70; Ga 34: 2.41 -0.83 -1.35; O 144: 2.21 1.05 1.66; O 159: -0.16 -2.18 2.02; Ga 45: 0.52 1.14 -2.84; O 104: -1.73 -2.68 -0.01; Ga 29: 1.23 -2.82 0.95; O 142: 0.13 -0.74 -3.14; O 132: -2.47 -0.95 -2.01; Zn 68: -1.78 2.87 0.68; O 122: 0.08 2.97 1.85; O 83: -0.36 0.62 3.59; O 78: -3.63 -0.82 0.42; Zn 66: -1.37 2.65 -2.29; In 20: 3.27 1.85 -0.36; O 134: -2.61 1.82 2.13; Zn 69: 3.47 -0.53 1.74; O 164: -3.04 2.31 -0.86; O 76: 3.91 -0.32 -0.27", "about_this_form": ["Its H is bonded as at charge +1, and metals nearby trap the two further electrons. Except in Ga-rich films with no In, such forms nearly always lie over their site's form at +1 in HSE06, even with the Fermi level at the conduction edge."], "nuclei": [{"nucleus": "²H of atom 168", "is": "a hydroxyl's H", "neighbours_(and_how_many_O_each_metal_has)": "nearest O at 0.976 and 2.19 Å; its O has Ga at 1.95 Å (4 O), Ga at 1.95 Å (5 O)", "C_Q_MHz": {"r²SCAN": 0.266, "LAK": 0.266, "HSE06": 0.267}, "η": {"r²SCAN": 0.09, "LAK": 0.09, "HSE06": 0.09}}, {"nucleus": "¹⁷O of atom 145", "is": "a hydroxyl's O", "neighbours_(and_how_many_O_each_metal_has)": "Ga at 1.95 Å (4 O), Ga at 1.95 Å (5 O); H at 0.976 Å", "from_the_defect_Å": 0.98, "in_the_perfect_film": "Ga at 1.85 Å (5 O), Ga at 1.86 Å (4 O), Zn at 2.11 Å (5 O)", "moved_from_there_Å": 0.26, "in_the_perfect_film_in_r²SCAN": {"C_Q_MHz": 4.94, "η": 0.55}, "C_Q_MHz": {"r²SCAN": 6.63, "LAK": 6.52, "HSE06": 6.73}, "η": {"r²SCAN": 0.69, "LAK": 0.78, "HSE06": 0.67}}, {"nucleus": "⁷¹Ga of atom 45", "is": "a metal with a share of the trapped electrons", "neighbours": "O at 1.92, 1.94 and 1.94 Å; nearest metal Zn at 2.48 Å", "from_the_defect_Å": 3.1, "in_the_perfect_film": "O at 1.82, 1.84, 1.87 and 1.88 Å; nearest metal In at 2.98 Å", "moved_from_there_Å": 0.4, "s_electrons_gained_in_r²SCAN": 0.11, "in_the_perfect_film_in_r²SCAN": {"C_Q_MHz": 10.0, "η": 0.98}, "C_Q_MHz": {"r²SCAN": -26.5, "LAK": -27.8, "HSE06": -28.0}, "η": {"r²SCAN": 0.08, "LAK": 0.07, "HSE06": 0.07}}, {"nucleus": "⁶⁷Zn of atom 66", "is": "a metal with a share of the trapped electrons", "neighbours": "O at 2.01, 2.01 and 2.22 Å; nearest metal Ga at 2.48 Å", "from_the_defect_Å": 3.75, "in_the_perfect_film": "O at 1.87, 1.93, 2.04 and 2.14 Å; nearest metal Zn at 2.68 Å", "moved_from_there_Å": 0.74, "s_electrons_gained_in_r²SCAN": 0.07, "in_the_perfect_film_in_r²SCAN": {"C_Q_MHz": -26.0, "η": 0.83}, "C_Q_MHz": {"r²SCAN": 27.1, "LAK": 27.9, "HSE06": 28.0}, "η": {"r²SCAN": 0.68, "LAK": 0.7, "HSE06": 0.74}}], "other_atoms_within_4_Å": {"columns": "the atom (and its neighbours), its distance from the defect in Å, C_Q in MHz in the perfect film in r²SCAN, the same here in r²SCAN, LAK and HSE06, and η here in r²SCAN", "rows": ["O 106 (Ga2Zn) 2.19 6.21 5.49 5.17 5.65 0.43", "O 90 (InGa2) 2.30 4.59 4.43 4.09 4.60 0.19", "Ga 32 (4 O) 2.40 -14.8 19.2 19.5 20.0 0.72", "Ga 44 (5 O) 2.46 16.5 -18.1 -18.3 -18.9 0.48", "Zn 64 (5 O) 2.76 10.5 9.1 9.4 9.2 0.49", "Ga 34 (4 O) 2.89 14.7 15.4 15.5 15.9 0.64", "O 144 (In2GaZn) 2.96 -3.37 -3.34 -3.16 -3.49 0.25", "O 159 (Ga3) 2.98 4.71 4.74 4.47 4.94 0.56", "O 104 (InGaZn2) 3.19 2.57 2.79 2.70 2.78 0.28", "Ga 29 (4 O) 3.22 10.7 10.5 10.5 11.0 0.65", "O 142 (InGaZn2) 3.23 -2.95 2.05 1.99 2.13 0.79", "O 132 (In2Zn2) 3.32 2.49 2.30 2.06 2.53 0.81", "Zn 68 (5 O) 3.45 -14.5 23.5 24.2 23.8 0.62", "O 122 (InGaZn2) 3.50 -1.55 -2.84 -2.66 -3.03 0.78", "O 83 (Ga2Zn) 3.66 5.26 5.69 5.31 5.88 0.38", "O 78 (In3Ga) 3.74 -2.30 -1.82 -1.67 -1.93 0.93", "In 20 (6 O) 3.78 -286 250 247 263 0.82", "O 134 (Ga2Zn, was InGa2Zn) 3.83 3.11 5.10 4.76 5.30 0.41", "Zn 69 (4 O) 3.91 21.6 23.0 23.5 23.6 0.72", "O 164 (InGaZn2) 3.91 2.67 3.72 3.54 3.87 0.39", "O 76 (In2GaZn) 3.93 1.93 -1.91 -1.84 -2.00 0.83"]}, "run_times": ["r²SCAN ground state, with core levels and field gradients, in VASP, 2 runs (168 to 169 atoms): 440 to 705 s each on 16 vCPUs (AMD EPYC).", "LAK ground state, with core levels and field gradients, in VASP (169 atoms): 1,023 s on 16 vCPUs (AMD EPYC).", "HSE06 ground state, with core levels and field gradients, in VASP (169 atoms): 3,198 s on 16 vCPUs (Intel Xeon)."]}